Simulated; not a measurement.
{"fragment": "Al(CH3)2Cp", "formula": "AlC7H11", "abbreviations": {"Cp": "cyclopentadienyl, C5H5"}, "face": "η₂-CuAl(001)", "about": "Part of a network of reactions for the thermal atomic layer deposition of CuAl on itself. The slab was cut from the crystal at rev-vdW-DF2's lattice (a = 12.064, b = 4.085, c = 6.914 Å), and is 11.3 Å thick, with its lowest 70% of atoms held and Al and Cu outermost. That cell is monoclinic, with β = 124.9°. In rev-vdW-DF2 it had the lowest surface energy of 43 endings of 6 low-index faces that aren't polar, each in its smallest cell, at chemical potentials midway between those of the film's equilibria with its two neighbouring solids. In rev-vdW-DF2's tests of this slab with Cl, CO and an adatom, a finer k-mesh than the energies' moved an energy of adsorption by up to 0.02 eV (1.6%), a wider cell (where the site was the same) by 0.01 eV (1.1%), and more held layers by 0.05 eV (3.6%), where the percentages are of those energies' mean size. The film is taken to be this form of the crystal, though it may grow in another, or be amorphous.", "method": "Plane-wave PAW DFT. rev-vdW-DF2 made the structures and vibrations, from starts that learned potentials proposed, and r²SCAN+rVV10, optB88-vdW and RPBE are single points on those structures. optB88-vdW is close kin to rev-vdW-DF2, so their agreement shows little, and RPBE has no dispersion, so it binds large fragments too weakly. A star marks what is adsorbed. Each fragment is alone in its cell on a clean face, where a film that grows is crowded and rough. Energies are electronic, with no zero-point energy unless they say so. The slab is Al60Cu55, with its lowest 80 atoms held, in a cell of 1.23 nm² by 30 Å, with a dipole correction. Its k-mesh is 2×2 shifted for structures and 3×3 shifted for energies, which are extrapolated from a Gaussian smearing of 0.2 eV. Each energy had a search for lower electronic states. rev-vdW-DF2's also tested for a magnet, and the other methods have spin only where it found one. Free molecules and solids were relaxed in rev-vdW-DF2 too, in cells and meshes of their own, and each method has one cutoff for them and the slab. Atoms count as bonded within 1.22 times the sum of their covalent radii plus 0.1 Å, and hollows of different stacking aren't told apart. Wavenumbers are with the slab held still, so by the reduced mass the stretch of a bond to one of its atoms is too low, by up to about half where that atom is much the lighter.", "search": "The learned potential PET-MAD relaxed 112 starts, which were made by docking it at random sites. It then tried 96 changes to the lowest. Another learned potential relaxed 144 more starts. DFT relaxed 5 of the proposed structures.", "known_errors": ["Against 9 binding energies of H, O and small molecules on Ru, Rh and Ir, derived from measurements, the mean absolute error was 0.33 eV (29% of the mean size) in rev-vdW-DF2, 0.49 (43%) in r²SCAN+rVV10, 0.33 (29%) in optB88-vdW and 0.29 (25%) in RPBE. In rev-vdW-DF2, all of them were too strong. RPBE's error is mostly that of NH₃ and two alkanes, which it binds too weakly or not at all. In rev-vdW-DF2, 7 differences between them of over 0.2 eV (0.61 on average) were 25% off, and 100% had the right sign. So rev-vdW-DF2 missed our pass mark (0.2 eV and 25%, with differences under 50% off and 85% right in sign). Trends between faces are barely tested. No measured case had a halogen, a precursor or a large ligand, or was on Mo or a compound.", "In all 26 whole reactions that were checked against tabulated enthalpies (of metal halides, carbonyls and RuO₄), all four methods put the way from the gaseous precursor to the film too far uphill, by a mean 1.6 to 1.9 eV a molecule (47% to 57% of the mean size). Their spread doesn't show this error, and how it's shared among the steps is unknown.", "A random 75 early fragments were searched again, about three times as hard and from another seed. In rev-vdW-DF2 that found a state over 0.1 eV lower (3% of a mean formation energy) in 6 of them, by at most 0.8 eV. The larger ones among them had had about 50 to 65 starts on PET-MAD, where later ones have 112."], "first_starts_that_became_something_else_on_PET-MAD": {"Al(CH3)(Cp)* + CH3*": 12, "Al(Cp)* + 2 CH3*": 5, "Al(cyclo[CH3CHCHCHCHCH])(CH3)*": 1, "Al(cyclo[CH2CHCHCHCHCH])(CH3)* + H*": 1}, "adsorption_energy_eV": {"reaction": "Al(CH3)2Cp(g) → Al(CH3)2(Cp)*", "rev-vdW-DF2": -1.55, "r²SCAN+rVV10": -1.69, "optB88-vdW": -1.63, "RPBE": -0.24, "range": "1.45 eV, 114% of their mean size (0.14 eV without RPBE)", "signs": "agree"}, "formation_energy_eV": {"reaction": "Al(solid) + 7 CH4(g) → Al(CH3)2(Cp)* + 8.5 H2(g)", "rev-vdW-DF2": 5.5, "r²SCAN+rVV10": 6.2, "optB88-vdW": 5.21, "RPBE": 7.57, "range": "2.36 eV, 39% of their mean size (0.99 eV without RPBE)", "signs": "agree"}, "desorption": {"about": "Whole, by detailed balance with an ideal gas, assuming that every collision sticks with no barrier, on 15 sites a nm². It may react sooner. The adsorbate's atoms vibrate harmonically on a rigid slab, with imaginary modes and those under 50 cm⁻¹ raised to that, which understates the entropy of what is loosely bound.", "°C": [200, 300, 400], "rev-vdW-DF2_zero_point_change_on_adsorbing_eV": -0.0, "free_energy_of_adsorption_at_10_Pa_eV": {"rev-vdW-DF2": [-0.11, 0.18, 0.47], "r²SCAN+rVV10": [-0.25, 0.04, 0.33], "optB88-vdW": [-0.2, 0.09, 0.38]}, "log10_rate_constant_per_s": {"rev-vdW-DF2": [2.6, 5.4, 7.3], "r²SCAN+rVV10": [1.2, 4.2, 6.2], "optB88-vdW": [1.8, 4.7, 6.7], "range": [1.4, 1.2, 1.1]}, "unbound_at_this_structure_or_too_weakly_bound_for_a_rate_in": ["RPBE"]}, "in_rev-vdW-DF2": {"bonded": "Al to 1 Al and 1 Cu; C to 1 Al (×2)", "bonds_to_the_slab_Å": {"Al1–Cu(s)": [2.39], "Al1–Al(s)": [2.7], "C6–Al(s)": [2.2], "C14–Al(s)": [2.31]}, "own_bonds_Å": {"Al1–C2": 1.98, "Al1–C6": 2.19, "Al1–C10": 2.2, "C10–C12": 1.42, "C12–C14": 1.42, "C14–C16": 1.44, "C10–C18": 1.45, "C16–C18": 1.38}, "bader_charge_e": -0.32, "bader_charges_e": {"Al1": 2.05, "C2": -0.7, "C6": -0.88, "C10": -0.4, "C12": -0.09, "C14": -0.36, "C16": -0.05, "C18": -0.07}, "work_function_eV": {"clean": 4.09, "with_it": 3.81}, "d_band_centre_of_the_bonded_atoms_when_clean_eV": -3.45, "largest_move_of_a_slab_atom_Å": 0.38, "wavenumbers_cm-1": "50 64 73 83 116 120 136 145 153 170 198 206 219 271 308 386 517 579 590 593 625 632 662 713 735 756 818 820 853 870 978 995 1038 1047 1106 1171 1197 1230 1338 1350 1376 1383 1395 1399 1403 1459 2900 2908 2942 2975 2992 3007 3065 3074 3088 3122 3127", "poses_and_their_eV_above_it_on_the_structures_mesh": [["Al to 1 Al and 1 Cu; C to 1 Al (×2)", 0.0], ["Al to 1 Al and 1 Cu; C to 1 Al (×3)", 0.05], ["Al to 1 Al and 1 Cu; C to 1 Al (×2)", 0.06], ["Al to 2 Al and 1 Cu; C to 1 Al (×3)", 0.07]], "structure_Å": "Al1 0.00 0.00 2.16; C2 -1.69 -0.18 3.18; H3 -2.43 -0.79 2.65; H4 -1.52 -0.67 4.16; H5 -2.15 0.80 3.37; C6 0.72 -2.07 2.25; H7 1.08 -1.75 3.24; H8 -0.21 -2.64 2.38; H9 1.49 -2.80 1.95; C10 1.38 0.92 3.61; H11 0.99 0.29 4.41; C12 2.64 0.71 2.99; H13 3.22 -0.22 3.00; C14 3.03 1.91 2.35; H15 4.04 2.13 2.00; C16 2.05 2.91 2.69; H17 2.08 3.96 2.38; C18 1.06 2.32 3.44; H19 0.16 2.81 3.83; Al(s) 1.10 -1.45 0.17; Cu(s) 0.12 0.85 -0.07; Al(s) 2.55 1.07 0.26"}, "run_times": ["a search for a fragment's poses with the learned potential PET-MAD (134 atoms): 1,398 s on 16 vCPUs (Intel Xeon).", "relaxations with a learned potential, and not DFT (134 atoms): 18 s on one shared H100.", "rev-vdW-DF2 relaxation of a slab, 6 runs (115 to 134 atoms): 109 to 943 s each on 16 vCPUs (AMD EPYC, Intel Xeon).", "rev-vdW-DF2 single point on a slab, with a search for lower electronic states, 4 runs (115 to 134 atoms): 36 to 690 s each on 16 vCPUs (AMD EPYC, Intel Xeon).", "r²SCAN+rVV10 single point on a slab, with a search for lower electronic states, 2 runs (115 to 134 atoms): 225 to 228 s each on 16 vCPUs (AMD EPYC).", "optB88-vdW single point on a slab, with a search for lower electronic states, 2 runs (115 to 134 atoms): 135 to 148 s each on 16 vCPUs (Intel Xeon).", "RPBE single point on a slab, with a search for lower electronic states, 2 runs (115 to 134 atoms): 85 to 177 s each on 16 vCPUs (AMD EPYC, Intel Xeon).", "rev-vdW-DF2 force constants of an adsorbate by finite differences in the DFT code, 4 runs (134 atoms): 963 to 1,586 s each on 16 vCPUs (Intel Xeon)."]}